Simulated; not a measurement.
{"step": "H in the O vacancy → the vacancy + H on a nearby anion, in a cell of charge +1", "site": "a vacancy of O", "place": "1.2 Å into the amorphous Al₂O₃ from interface 1, amorphous Al₂O₃ under amorphous SiO₂", "stack": "amorphous Al₂O₃ on amorphous SiO₂", "series": ["the reactions of one O vacancy (at O118, a vacancy of O) in a stack of amorphous Al₂O₃ on amorphous SiO₂, by the reagent", "the step H in the O vacancy → the vacancy + H on a nearby anion, in a cell of charge +1, at the O vacancy of amorphous Al₂O₃ in a stack of amorphous Al₂O₃ on amorphous SiO₂, by its depth at interface 1, amorphous Al₂O₃ under amorphous SiO₂"], "model": "The clean cell has 235 atoms and is 11.0 × 11.0 Å in the plane. It repeats 11 Å of amorphous Al₂O₃ and 13 Å of amorphous SiO₂, with no vacuum. The periodic stack has 11 Å of amorphous Al₂O₃ and 13 Å of amorphous SiO₂, with two abrupt interfaces and no hydrogen. Both glasses were melted and quenched together, with walls to keep their cations from mixing, on the learned potential NEP89, and then annealed on the learned potential PET-MAD, while a restraint kept the layers from polarising along the normal. This one was chosen from 8 that r²SCAN relaxed, by their energies, gaps, built-in fields and odd coordinations. r²SCAN aged it by keeping whichever of 140 local disturbances lowered it, and relaxed its atoms and its period at a fixed area. It is one model of many possible local structures.", "method": "Plane-wave PAW DFT in our DFT code, with waves that fade out about a cutoff of 510 eV and end at 561, the one k-point (¼, ¼, ¼) and 0.01 eV of Gaussian smearing. A model of springs sketched routes for this step, with its possible partners and the sides from which they meet. A learned potential followed those, and proposed 4 routes. The meta-GGA r²SCAN took a single point at each one's top, and relaxed the ends of the lowest 1, with all atoms free in a fixed lattice. It ran a climbing-image nudged elastic band of five inner images on 1 of them. The screened hybrid HSE06 then relaxed that route's ends and band again. The values in the double range-separated hybrid HISS are single points on HSE06's structures. A charge's periodic images are removed by this study's own solution of Komsa and Pasquarello's model for layered dielectrics. A band edge is the bulk's in the same functional, lined up by the potential in its layer. Every functional's start, top and end were solved with a search for lower electronic states. This is one step at one site of one model, and another mechanism can be lower. The energies have no vibrations, tunnelling or temperature.", "known_errors": "Against 10 measured activation energies of H₂'s reaction with dangling bonds and of the H's loss, with zero-point terms, HSE06 was 0.35 eV off on average (16% of their size). That missed our marks, but beat predicting no change between like cases. The others' mean misses were: HISS 0.36 eV (17%), r²SCAN 0.39 eV (18%). At the Si and Ge of a channel, its barriers counted from H₂ in the gas were on average 0.33 eV too low (21%), and its energies to free an H atom 0.48 eV too high (18%). Some of the measured barriers count from H₂ dissolved in the oxide, which could move that first error by 0.1 eV (6%) either way. Those are all in Si, SiGe, SiC or SiO₂, and no other material's, passivant's or step's energy was checked. In 162 cases drawn at random, a wider search from another seed found a top over 0.1 eV lower in r²SCAN for 11, by up to 1.05 eV (65% of its barrier). In 124 cases, VASP's r²SCAN barrier on the same structures differed by 0.01 eV on average (0.9%).", "notes": ["In HSE06 and r²SCAN the program warned that an end may lie above its minimum, which would make the barrier from it too low.", "In r²SCAN an atom over 5 Å away moves by over 0.4 Å between the ends, so the energies may include a change in the stack itself."], "conventions": "The reaction energy is the end's less the start's. Each is this route's own local minimum, with the reactants or the products side by side, and their lowest form can lie well under it. Atoms keep their numbers in the clean stack, but for added ones and the site's own H, which follow those, and z runs across the layers. Each near atom is given in one periodic image, so a bond may cross the cell's edge. An IAO charge is an atom's charge in our DFT code's intrinsic atomic orbitals. This thin cell's gap is wider than the bulk's, so it can hold a carrier on atoms that it would leave in a thick layer.", "bonds_in_HSE06": {"broken": ["Al11–O121", "Al11–H236", "Al22–H236"], "formed": ["O121–H236"]}, "barrier_eV": {"HSE06": 2.36, "HISS": 2.59, "r²SCAN": 2.45}, "reverse_barrier_eV": {"HSE06": 0.86, "HISS": 0.91, "r²SCAN": 0.76}, "reaction_energy_eV": {"HSE06": 1.5, "HISS": 1.68, "r²SCAN": 1.68}, "agreement_of_the_functionals": {"spread_of_the_barrier": "0.23 eV, or 10% of HSE06's barrier", "all_give_the_reaction_energy_one_sign": true}, "paths": {"HSE06": {"distance_along_it_angstrom": [0.0, 0.87, 1.71, 2.6, 3.46, 4.5, 5.43], "uncorrected_energy_eV": [0.0, 0.06, -0.05, 0.57, 2.39, 1.8, 1.51], "lengths_angstrom": {"Al11–O121": [2.01, 2.65, 3.16, 3.34, 3.04, 2.96, 3.04], "Al11–H236": [1.8, 1.71, 1.69, 1.62, 1.93, 2.41, 3.1], "Al22–H236": [1.71, 1.84, 1.91, 1.81, 1.84, 2.38, 2.64], "O121–H236": [2.22, 2.33, 2.46, 2.03, 1.13, 0.97, 1.0]}}, "r²SCAN": {"distance_along_it_angstrom": [0.0, 0.86, 1.75, 2.71, 3.63, 4.74, 5.63], "uncorrected_energy_eV": [0.0, 0.05, -0.05, 0.62, 2.47, 1.9, 1.69], "lengths_angstrom": {"Al11–O121": [2.01, 2.66, 3.17, 3.35, 3.05, 2.96, 3.05], "Al11–H236": [1.79, 1.71, 1.68, 1.62, 1.95, 2.57, 3.11], "Al22–H236": [1.71, 1.84, 1.89, 1.8, 1.86, 2.45, 2.64], "O121–H236": [2.22, 2.34, 2.46, 2.02, 1.11, 0.98, 1.0]}}}, "hydrogen's_vibrations_in_r²SCAN": {"moving_atoms_with_all_others_held": ["H236"], "harmonic_modes_per_cm": {"start": [646, 1384, 1651], "top": ["409i", 1046, 1800], "end": [788, 1343, 2889]}, "zero_point_energy_to_add_eV": {"barrier": {"H": -0.052, "D": -0.037}, "reverse_barrier": {"H": -0.135, "D": -0.095}, "reaction_energy": {"H": 0.083, "D": 0.059}}}, "rates": {"about": "Estimates as (kT/h) exp(−barrier/kT), with any zero-point term above, and with no entropy or tunnelling. They are for atoms that already lie as at that end, so the supply of a reactant isn't in them. A barrier under 0.15 eV has none, nor has a path with no top between its ends, or an end that is held or that lies over a dip. The isotope ratio is from the harmonic partition functions of the modes above. An error of 0.1 eV is a factor of 18 at 125 °C, and of 6 at 400 °C.", "forward at 125 °C": {"log10_per_second": {"HSE06": -16.3, "HISS": -19.2, "r²SCAN": -17.4}, "spread_in_decades": 2.9, "rate_over_that_with_D_for_every_moving_H": 1.7}, "forward at 400 °C": {"log10_per_second": {"HSE06": -4.1, "HISS": -5.9, "r²SCAN": -4.8}, "spread_in_decades": 1.8, "rate_over_that_with_D_for_every_moving_H": 1.5}, "reverse at 125 °C": {"log10_per_second": {"HSE06": 3.7, "HISS": 3.1, "r²SCAN": 5.0}, "spread_in_decades": 1.9, "rate_over_that_with_D_for_every_moving_H": 3.3}, "reverse at 400 °C": {"log10_per_second": {"HSE06": 7.7, "HISS": 7.3, "r²SCAN": 8.5}, "spread_in_decades": 1.2, "rate_over_that_with_D_for_every_moving_H": 2.2}}, "electrons_in_HSE06": {"gap of amorphous Al₂O₃, eV": 5.44, "start": {"iao_charges": {"H236": -0.27, "Al11": 1.28, "Al22": 1.23, "Al8": 1.33, "O121": -0.9}, "localised orbitals over the valence edge of amorphous Al₂O₃": [{"eV": 6.75, "spin": "both", "filling": 0.0, "largest_shares": {"H236": 0.13, "Al22": 0.07, "Al8": 0.06, "O54": 0.04}}]}, "top": {"iao_charges": {"H236": 0.22, "Al11": 0.92, "Al22": 1.12, "Al8": 1.3, "O121": -0.83}, "localised orbitals over the valence edge of amorphous Al₂O₃": [{"eV": 1.49, "spin": "both", "filling": 1.0, "largest_shares": {"H236": 0.25, "Al11": 0.2, "O121": 0.13, "Al22": 0.11}}, {"eV": 6.12, "spin": "both", "filling": 0.0, "largest_shares": {"Al22": 0.12, "H236": 0.09, "Al11": 0.06, "Al8": 0.06}}]}, "end": {"iao_charges": {"H236": 0.39, "Al11": 0.92, "Al22": 0.94, "Al8": 1.29, "O121": -0.8}, "localised orbitals over the valence edge of amorphous Al₂O₃": [{"eV": 1.36, "spin": "both", "filling": 1.0, "largest_shares": {"Al11": 0.31, "Al22": 0.27, "O121": 0.05}}, {"eV": 6.09, "spin": "both", "filling": 0.0, "largest_shares": {"Al22": 0.09, "Al11": 0.07, "Al8": 0.07, "O54": 0.04}}]}}, "ends_in_HSE06": {"start": [{"atom": "H236", "bonds_angstrom": {"Al22": 1.712, "Al11": 1.798}, "bond_angles_degrees": [113.8]}, {"atom": "Al11", "bonds_angstrom": {"O57": 1.702, "H236": 1.798, "O64": 1.844, "O60": 1.861, "O121": 2.007}}, {"atom": "Al22", "bonds_angstrom": {"H236": 1.712, "O219": 1.828, "O77": 1.847, "O129": 1.865, "O121": 1.89}}, {"atom": "Al8", "bonds_angstrom": {"O125": 1.817, "O178": 1.831, "O207": 1.843, "O116": 1.925, "O77": 1.934}}, {"atom": "O121", "bonds_angstrom": {"Si150": 1.658, "Al22": 1.89, "Al11": 2.007}, "bond_angles_degrees": [98.0, 123.3, 130.6]}], "end": [{"atom": "H236", "bonds_angstrom": {"O121": 0.996}}, {"atom": "Al11", "bonds_angstrom": {"O57": 1.729, "O60": 1.812, "O64": 1.874}, "bond_angles_degrees": [89.5, 102.5, 115.5]}, {"atom": "Al22", "bonds_angstrom": {"O77": 1.866, "O129": 1.899, "O219": 1.904, "O121": 2.018}, "bond_angles_degrees": [81.4, 85.3, 87.3, 88.9, 101.5, 165.3]}, {"atom": "Al8", "bonds_angstrom": {"O207": 1.835, "O125": 1.841, "O178": 1.856, "O116": 1.962, "O77": 1.982}}, {"atom": "O121", "bonds_angstrom": {"H236": 0.996, "Si150": 1.666, "Al22": 2.018}, "bond_angles_degrees": [106.1, 118.3, 129.7]}]}, "near_atoms_in_HSE06_angstrom": {"start": {"H236": [0.43, -0.44, -1.76], "O121": [0.19, 0.01, 0.4], "Al22": [0.6, -1.59, -0.51], "Al11": [-0.25, 1.13, -1.21], "Si150": [0.8, 0.64, 1.81], "O57": [-1.6, 1.86, -0.47], "O85": [1.41, 2.07, 1.33], "O54": [-2.1, -1.35, -0.73], "O77": [2.39, -1.37, -0.1], "O124": [-2.57, 0.28, 1.38], "O64": [1.07, 2.43, -1.28], "Si156": [-2.71, -1.19, 0.76], "O219": [0.08, -3.02, 0.51], "Si162": [-2.82, 1.63, 0.52], "O103": [2.03, -0.33, 2.27], "O66": [-0.28, 0.82, 2.95], "O207": [3.18, 1.16, -0.47], "Al8": [3.16, -0.34, -1.54], "O60": [-0.41, 1.31, -3.05], "O129": [1.11, -2.86, -1.78], "Si148": [2.77, -1.54, 1.52], "O55": [-2.03, -2.2, 1.79], "Al32": [0.91, 0.37, -3.86], "O125": [2.52, 0.21, -3.15], "O179": [0.63, -1.35, -4.02], "Al50": [0.71, -4.34, -0.89]}, "top, those over 0.1 Å from the start": {"H236": [0.0, 0.0, 0.0], "O121": [0.07, -0.54, 0.99], "Al22": [0.6, -1.69, -0.42], "Al11": [-0.27, 1.26, -1.44], "Si150": [0.86, 0.49, 2.02], "O85": [1.21, 1.82, 1.16], "O64": [1.04, 2.55, -1.38], "O219": [0.05, -3.18, 0.51], "O103": [2.23, -0.29, 2.41], "O66": [-0.14, 0.87, 3.18], "O60": [-0.41, 1.36, -3.21], "O55": [-2.11, -2.33, 1.78]}, "end, those over 0.1 Å from the start": {"H236": [-0.92, -0.24, 1.29], "O121": [0.03, -0.51, 1.17], "Al22": [0.54, -1.51, -0.5], "Al11": [-0.19, 1.09, -1.4], "Si150": [0.92, 0.56, 2.09], "O57": [-1.48, 1.7, -0.42], "O85": [1.29, 1.84, 1.19], "O54": [-2.27, -1.49, -0.75], "O77": [2.32, -1.31, 0.03], "O124": [-2.47, 0.12, 1.34], "O64": [1.05, 2.5, -1.37], "Si156": [-2.84, -1.35, 0.74], "Si162": [-2.76, 1.51, 0.5], "O103": [2.24, -0.3, 2.47], "O66": [-0.09, 0.99, 3.22], "Al8": [3.06, -0.34, -1.53], "O60": [-0.39, 1.33, -3.19], "Si148": [2.74, -1.59, 1.62], "O55": [-2.19, -2.4, 1.73]}}, "run_times": ["r²SCAN relaxation in our DFT code (235 atoms): 40 s on 16 vCPUs (AMD EPYC).", "r²SCAN single point with a search for lower states in our DFT code, 4 runs (235 atoms): 67 to 168 s each on 16 vCPUs (AMD EPYC, Intel Xeon, Intel Xeon 6975P-C).", "sketches of the reaction's routes from a model of springs: 4 s on 2 vCPUs (AMD EPYC).", "searches for saddles and their ends with a learned potential, and not DFT (235 atoms): 28 s on one shared H100.", "r²SCAN single point in our DFT code, 4 runs (235 atoms): 24 to 36 s each on 16 vCPUs (AMD EPYC, Intel Xeon).", "r²SCAN relaxation of a reaction's end in our DFT code, 2 runs (235 atoms): 69 to 138 s each on 16 vCPUs (Intel Xeon 6975P-C).", "r²SCAN elastic band in our DFT code (235 atoms): 1,018 s on 16 vCPUs (Intel Xeon).", "HSE06 relaxation in our DFT code (235 atoms): 16 s on one H200.", "HSE06 single point with a search for lower states in our DFT code (235 atoms): 25 s on one H200.", "HSE06 relaxation of a reaction's end in our DFT code (235 atoms): 11 s on one H100.", "HSE06 relaxation of a reaction's end in our DFT code (235 atoms): 495 s on 16 vCPUs (Intel Xeon).", "HSE06 elastic band in our DFT code (235 atoms): 2,112 s on 16 vCPUs (AMD EPYC).", "HSE06 single point with a search for lower states in our DFT code, 3 runs (235 atoms): 899 to 1,087 s each on 16 vCPUs (Intel Xeon).", "HISS single point with a search for lower states in our DFT code, 3 runs (235 atoms): 1,488 to 1,995 s each on 16 vCPUs (Intel Xeon).", "HISS single point with a search for lower states in our DFT code (235 atoms): 36 s on one H200.", "r²SCAN displacements of hydrogen in our DFT code, 3 runs (235 atoms): 106 to 262 s each on 16 vCPUs (AMD EPYC, Intel Xeon Platinum 8488C)."]}